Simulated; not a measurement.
{"formula": "Cr2O3", "space_group": "R-3c", "property": "a first look at the phonon spectrum and its stability", "method": {"name": "harmonic phonons in a learned potential, starting from the crystal as relaxed in r²SCAN+U (U = 1 eV on Cr)", "program": "the learned potential PET-OMat", "settings": {"potential": "PET-OMat"}, "run_in": "PET-OMat", "by_quantity": ["standard entropy: PET-OMat, harmonic, on a structure that the potential relaxed and DFT didn't, at 298 K", "heat capacity: PET-OMat, harmonic, at constant volume, on a structure that the potential relaxed and DFT didn't, at 298 K", "highest phonon at Γ without LO–TO splitting: PET-OMat, harmonic, on a structure that the potential relaxed and DFT didn't"], "in_general": "The potential, and not DFT, relaxes the crystal. Force constants come from moving each atom in a supercell. A potential has no electric fields or spins, so the LO–TO splitting is missing. In PET-MAD, 14 of 217 non-magnetic crystals known at room temperature have imaginary modes, and nine in ten of the stable ones' entropies lie within 8% of measured ones (CRC Handbook; Robie and Hemingway, 1995). The potential gives the forces, and no DFT is run. Our own scripts relax the crystal, and find the force constants and frequencies at the calculated wavevectors. phonopy interpolates, and the scripts sum over its modes."}, "notes": ["Dispersion: every mode's frequency in cm⁻¹ along three lines from Γ, in the reciprocal axes of the conventional cell, up to the wave that doubles the primitive cell. A point with * is interpolated."], "structure": {"cell": {"a": 4.966, "c": 13.635}, "sites": [["Cr", "12c", 0, 0, 0.1525], ["O", "18e", 0.3057, 0, 0.25]], "relaxed_in": "r²SCAN+U (U = 1 eV on Cr)", "starting_structure": "a measured one from the Crystallography Open Database"}, "values": {"has_no_imaginary_phonon_by_a_learned_potential": true, "lowest_optical_phonon_at_Γ_(negative_if_imaginary)_by_a_learned_potential_in_cm⁻¹": 235, "highest_phonon_at_Γ_without_the_LO_shift_by_a_learned_potential_in_cm⁻¹": 636, "lowest_phonon_among_the_waves_that_double_the_cell_(negative_if_imaginary)_by_a_learned_potential_in_cm⁻¹": 158, "most_imaginary_phonon_(negative_or_0_if_there_is_none)_by_a_learned_potential_in_cm⁻¹": 0, "top_of_the_phonon_spectrum_by_a_learned_potential_in_cm⁻¹": 671, "mean_phonon_frequency_by_a_learned_potential_in_cm⁻¹": 406, "ratio_of_the_lowest_phonon_gap's_upper_edge_to_its_lower_(1_if_there_is_no_gap)_by_a_learned_potential": 1.06, "zero-point_energy_by_a_learned_potential_in_meV_per_atom": 75.6, "vibrational_entropy_at_298_K_by_a_learned_potential_in_J/(K·mol_of_atoms)": 14.0, "harmonic_heat_capacity_at_298_K_by_a_learned_potential_in_J/(K·mol_of_atoms)": 18.1}, "notes_on_the_results": {"notes": ["Harmonic phonons in the learned potential PET-OMat, which learned PBE, from moving each atom in a supercell at least 10 Å across. The potential itself relaxed the crystal, to 10.30 Å³ per atom, and every value here is for that structure, which DFT didn't relax. The potential has no electric fields, so a polar insulator's LO–TO splitting is missing, and the top of its spectrum may be too low. PET-OMat learned the oxides and fluorides of Cr with a Hubbard U. PET-OMat takes no spins as input, and learned mostly from parallel ones.", "Stability: no mode is imaginary at the wavevectors that were calculated, and the interpolation finds none between them, though it can miss a weak instability to a uniform strain.", "At Γ the optical modes are at 235, 281 (×2), 318, 320 (×2), 337 (×2), 379, 387 (×2), 414 (×2), 417, 426, 486 (×2), 490, 511 (×2), 534, 555 (×2), 580 (×2), 596 and 636 cm⁻¹. The whole spectrum's top is 671 cm⁻¹.", "On the zone's boundary, where a wave doubles the cell, the lowest mode at each point is 158 cm⁻¹ at q = (0, 1/2, 1), 163 cm⁻¹ at q = (1/2, 0, 1/2) and 173 cm⁻¹ at q = (0, 0, 3/2). The softest has 71% of its kinetic energy on Cr and 29% on O, and moves the atoms mostly along c. Here q is in the reciprocal axes of the conventional cell.", "Branches, with each element's share of their kinetic energy: 18 from 0 to 446 cm⁻¹ (60% Cr, 40% O); 12 from 473 to 671 cm⁻¹ (90% O, 10% Cr). The gap between them is 27 cm⁻¹ wide, and the frequency of its upper edge is 1.06 times that of its lower edge.", "The mean frequency is 406 cm⁻¹. By element it is 309 for Cr and 471 for O. At 298 K the root-mean-square displacement along one axis, averaged over all directions, is 0.053 Å for Cr and 0.064 Å for O.", "The zero-point energy is 75.6 meV per atom, and the vibrational free energy, with it, is 59 meV per atom at 298 K, −9 at 600 K and −155 at 1000 K. At 298 K the entropy is 14.0 and the heat capacity at constant volume 18.1 J/(K·mol of atoms), which is 72% of 3R. These leave out anharmonicity, thermal expansion and any part of the electrons or spins.", "Along (ζ, 0, 0), ζ = 0: 0 (×3), 235, 281 (×2), 318, 320 (×2), 337 (×2), 379, 387 (×2), 414 (×2), 417, 426, 486 (×2), 490, 511 (×2), 534, 555 (×2), 580 (×2), 596, 636; ζ = 3/4*: 141, 146, 209, 212, 224, 232, 284, 313, 319, 335, 343, 364, 377, 388, 397, 408, 424, 434, 491, 493, 504, 512, 546, 550, 557, 563, 584, 603, 612, 658; ζ = 3/2: 158, 174, 206, 225, 230, 253, 262, 271, 271, 325, 368, 372, 374, 377, 419, 421, 421, 430, 483, 501, 511, 515, 532, 546, 546, 555, 595, 606, 612, 633.", "Along (ζ, ζ, 0), ζ = 0: as above; ζ = 1/3*: 177, 183, 191, 198, 228, 242, 275, 281, 321, 334, 347, 360, 364, 386, 391, 407, 435, 446, 491, 496, 512, 514, 525, 530, 546, 554, 610, 612, 634, 637; ζ = 1/2: 158, 174, 206, 225, 230, 253, 262, 271, 271, 325, 368, 372, 374, 377, 419, 421, 421, 430, 483, 501, 511, 515, 532, 546, 546, 555, 595, 606, 612, 633.", "Along (0, 0, ζ), ζ = 0: as above; ζ = 3/4*: 95 (×2), 135, 237, 239 (×2), 308, 329 (×2), 360, 365 (×2), 374 (×2), 390, 413 (×2), 430, 489 (×2), 510 (×2), 544, 557 (×2), 562, 576 (×2), 588, 665; ζ = 3/2: 173 (×4), 227 (×2), 305 (×2), 350 (×4), 397 (×4), 405 (×2), 501 (×4), 565 (×4), 573 (×2), 655 (×2)."]}, "run_times": {"this_calculation": ["The learned potential PET-OMat, relaxation, and finite-displacement phonons in a supercell (80 atoms, 60 displacements): 18 s on 4 vCPUs (AMD EPYC).", "phonopy, phonon spectrum and thermal properties from given force constants (10 atoms): 2 s on 4 vCPUs (AMD EPYC).", "phonopy, phonon dispersion from given force constants (10 atoms): 2 s on 4 vCPUs (AMD EPYC).", "Together these used 88 vCPU-seconds."]}}